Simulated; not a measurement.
{"formula": "CoNi2Pd6", "space_group": "Fmmm", "property": "magnetic ground state among collinear orders", "method": {"name": "r²SCAN", "program": "dft", "known_error": "On metals of V to Ni other than oxides and halides in our tests, it told rightly whether a magnet has a net moment or is an antiferromagnet in 82 of 96, made strong magnets' net moments 14% too large on average, and gave moments to 13 of 22 that have no magnetic order. Its competing phases and elements may have used any of our builds. Put on one zero, their energies agreed within 0.13 meV per atom in nine of ten, but about one magnetic run in fifty ended in another state."}, "notes": ["The moments are spins alone, and a site's is that within a sphere whose radius is about 0.4 of its atom's shortest bond.", "A label such as Pd1 counts that element's sites, in the structure's order.", "Moments that are too large can reverse the polarisation's sign, as they do in iron.", "r²SCAN puts the magnetic metals Cr, Fe and Co too low in energy beside many of their compounds, so one that has been made can seem unstable, most of all where that element is among its competing phases.", "In our tests r²SCAN made most magnetic metals' net moments too large, a few by over half. A weak moment can be several times too large, and even a large one may not be real."], "caution": "Some of these results are doubtful; see the notes after them.", "values": {"magnetic_order": "ferromagnetic", "kind_of_order_is_decided_in_this_method": true, "net_moment_μB_per_formula_unit": 6.07, "magnetisation_T": 0.57, "site_moments_μB": {"Co": 2.33, "Ni": 1.06, "Pd1": 0.33, "Pd2": 0.33}, "spin_polarisation_at_fermi_level_percent": -71, "list_of_orders": [{"order": "parallel spins", "energy_meV_per_magnetic_atom": 0}, {"order": "parallel spins with another filling of the orbitals", "energy_meV_per_magnetic_atom": 5.3}, {"order": "spins opposed in none of the Co–Ni pairs at 2.74 Å, none of the Ni–Ni pairs at 2.77 Å and half of the Co–Ni pairs at 5.77 Å", "energy_meV_per_magnetic_atom": 16.6}, {"order": "spins opposed in all of the Co–Ni pairs at 2.74 Å, all of the Ni–Ni pairs at 2.77 Å and all of the Co–Ni pairs at 5.77 Å", "energy_meV_per_magnetic_atom": 99}, {"order": "Co opposed to Ni (spins opposed in all of the Co–Ni pairs at 2.74 Å, none of the Ni–Ni pairs at 2.77 Å and all of the Co–Ni pairs at 5.77 Å)", "energy_meV_per_magnetic_atom": 109}]}, "structure": {"cell": {"a": 3.891, "b": 10.867, "c": 11.673}, "sites": [["Co", "4a", 0, 0, 0], ["Ni", "8i", 0, 0, 0.3346], ["Pd", "8h", 0, 0.3429, 0], ["Pd", "16m", 0, 0.1562, 0.1673]], "relaxed_in": "r²SCAN", "starting_structure": "a guess, made by putting other elements into another crystal's structure, and relaxing or resizing it with learned potentials"}, "ground_state": {"method": "r²SCAN", "program": "dft", "energy_above_hull_meV_per_atom": 4}, "notes_on_the_results": {"notes": ["By their coarse meshes of k-points, the list's energies can be several meV off.", "The polarisation is averaged over about 0.1 eV, and is negative since it favours the minority spin.", "This is the lowest state found from 13 collinear starts. The list's distances and energies, per Co or Ni atom, are from rougher runs with fewer k-points, on the structure relaxed from parallel spins. With the two compared states relaxed and with the full k-points, the best other state of short period (spins opposed in none of the Co–Ni pairs at 2.74 Å, none of Ni–Ni at 2.77 Å and all of Co–Ni at 5.77 Å) lies 37 meV per Co or Ni atom higher. An order that turns over less often, as with two layers up and two down, or unevenly, as with one spin in four, lies closer to parallel spins, at +14.6 meV per Co or Ni atom with the full k-points, but isn't counted as the best other state. The list leaves out further states, from +39 up."]}}